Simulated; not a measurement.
{"formula": "C12H21NO4", "space_group": "P1", "property": "band gap", "method": {"name": "HSE06, without phonons or spin–orbit coupling, but for the values that name the coupling", "program": "dft", "known_error": "In our tests on crystals of molecules or rare-gas atoms, HSE06's gap was 2 to 4.6 eV narrower than our G₀W₀'s and 3.8 narrower than one measured band gap, though 0.3 above one edge of absorption."}, "notes": ["Coordinates of k are in the reciprocal axes of the conventional cell."], "values": {"band_gap_eV": 6.41, "gap_type": "indirect", "valence_top_at": "zone-boundary point k = (0, 0.5, 0)", "conduction_bottom_at": "zone-boundary point k = (0.5, −0.5, 0)", "least_direct_gap_eV": 6.46, "least_direct_gap_at": "zone-boundary point k = (0.5, 0, −0.5)", "band_gap_with_spin_orbit_eV": 6.41}, "structure": {"cell": {"a": 5.985, "b": 10.873, "c": 11.296, "alpha": 118.14, "beta": 99.38, "gamma": 93.7}, "sites": [["C", "1a", 0, 0, 0], ["C", "1a", -0.0145, 0.4542, 0.4638], ["C", "1a", -0.0092, 0.6277, 0.707], ["C", "1a", 0.0666, 0.5826, 0.0057], ["C", "1a", 0.1324, 0.5372, 0.6086], ["C", "1a", 0.1829, 0.2956, 0.0609], ["C", "1a", 0.2435, 0.9075, 0.2078], ["C", "1a", 0.2477, 0.7763, 0.468], ["C", "1a", 0.2489, 0.4398, 0.651], ["C", "1a", 0.315, 0.1984, 0.0961], ["C", "1a", 0.33, 0.1222, 0.6777], ["C", "1a", 0.4527, 0.1149, 0.9914], ["C", "1a", 0.4709, 0.2802, 0.2384], ["C", "1a", 0.4544, 0.7333, 0.7069], ["C", "1a", 0.5008, 0.8257, 0.5487], ["C", "1a", 0.539, 0.6946, 0.4191], ["C", "1a", 0.5801, 0.1037, 0.6763], ["C", "1a", 0.6127, 0.9626, 0.5595], ["C", "1a", 0.6873, 0.5143, 0.0432], ["C", "1a", 0.7104, 0.2211, 0.6637], ["C", "1a", 0.8289, 0.6212, 0.022], ["C", "1a", 0.8362, 0.7685, 0.144], ["C", "1a", 0.9838, 0.8909, 0.1482], ["C", "1a", 0.999, 0.0268, 0.2858], ["H", "1a", 0.0526, 0.4764, 0.9188], ["H", "1a", 0.0752, 0.3454, 0.1344], ["H", "1a", 0.0765, 0.2396, 0.957], ["H", "1a", 0.0804, 0.384, 0.3917], ["H", "1a", 0.0934, 0.6919, 0.811], ["H", "1a", 0.157, 0.5834, 0.0983], ["H", "1a", 0.171, 0.6548, -0.0134], ["H", "1a", 0.1177, 0.3583, 0.6397], ["H", "1a", 0.3058, 0.3793, 0.0691], ["H", "1a", 0.2948, 0.8241, 0.2286], ["H", "1a", 0.2337, 0.0408, 0.6886], ["H", "1a", 0.2442, 0.1181, 0.5826], ["H", "1a", 0.361, 0.9383, 0.159], ["H", "1a", 0.3468, 0.4968, 0.757], ["H", "1a", 0.3451, 0.0522, 0.8885], ["H", "1a", 0.3755, 0.3402, 0.3159], ["H", "1a", 0.3207, 0.225, 0.7637], ["H", "1a", 0.3628, 0.3866, 0.5829], ["H", "1a", 0.5393, 0.0448, 0.0208], ["H", "1a", 0.5152, 0.5397, 0.0523], ["H", "1a", 0.6019, 0.3543, 0.2376], ["H", "1a", 0.5841, 0.1879, -0.0106], ["H", "1a", 0.5569, 0.2094, 0.2668], ["H", "1a", 0.5705, 0.6044, 0.4331], ["H", "1a", 0.5518, 0.9594, 0.4611], ["H", "1a", 0.6704, 0.407, 0.9578], ["H", "1a", 0.6536, 0.7145, 0.3626], ["H", "1a", 0.6866, 0.9007, 0.7542], ["H", "1a", 0.661, 0.7922, 0.1444], ["H", "1a", 0.6614, 0.1107, 0.7741], ["H", "1a", 0.6455, 0.2122, 0.5632], ["H", "1a", 0.7698, 0.5149, 0.1376], ["H", "1a", 0.6914, 0.3255, 0.7429], ["H", "1a", 0.7403, 0.6184, 0.9276], ["H", "1a", 0.7965, 0.9581, 0.569], ["H", "1a", 0.7713, 0.8309, 0.952], ["H", "1a", 0.8995, 0.7675, 0.2402], ["H", "1a", 0.8398, 0.3884, 0.4633], ["H", "1a", 0.8509, 0.5592, 0.7086], ["H", "1a", 0.893, 0.214, 0.6733], ["H", "1a", 0.9173, 0.6976, 0.6724], ["H", "1a", 0.9239, 0.5265, 0.4288], ["O", "1a", 0.0615, 0.805, 0.4833], ["O", "1a", 0.1559, 0.098, 0.1094], ["O", "1a", 0.2234, 0.0306, 0.3368], ["O", "1a", 0.306, 0.6313, 0.5959], ["O", "1a", 0.2971, 0.6738, 0.3509], ["O", "1a", 0.5004, 0.7398, 0.82], ["O", "1a", 0.8732, 0.1052, 0.3417], ["O", "1a", 0.9404, 0.0006, 0.8912], ["N", "1a", 0.5512, 0.83, 0.6791], ["N", "1a", 0.9129, 0.8977, 0.0241]], "relaxed_in": "r²SCAN+rVV10", "starting_structure": "a measured one from the Crystallography Open Database"}, "ground_state": {"method": "r²SCAN+rVV10", "program": "dft", "energy_above_hull_meV_per_atom": 133, "band_gap_eV": 5.18, "magnetic_order": "none"}, "notes_on_the_results": {"notes": ["Spin–orbit coupling doesn't change the gap in r²SCAN on this structure, and so is taken not to change HSE06's.", "The remaining notes are on the crystal's structure and ground state.", "Its volume ends 10% smaller than in the measured structure from which it began. The calculation leaves out thermal and zero-point expansion."]}, "run_times": {"this_property": ["HSE06 single point with band energies (76 atoms, 12 k-points, bands at 5 k-points): 65 s on 32 vCPUs (Intel Xeon).", "r²SCAN single point, 2 runs (76 atoms): 11 s (16 k-points) and 4.2 min (72 k-points) on 16 vCPUs (Intel Xeon).", "r²SCAN single point with band energies, 2 runs (76 atoms, 16 k-points): 49 s (bands at 46 k-points) and 75 s (bands at 53 k-points) on 16 vCPUs (Intel Xeon).", "r²SCAN+SOC single point with band energies (76 atoms, 16 k-points, with a search for the band edges over many further k-points): 2.1 min on 16 vCPUs (AMD EPYC).", "Together these used 2.8 vCPU-hours.", "Of these, the runs added for a study of the band edges with spin–orbit coupling (methods run: r²SCAN, r²SCAN+SOC) used 2.3 vCPU-hours.", "A calculation may also rest on runs that weren't added for it."]}}